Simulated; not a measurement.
{"formula": "Cu2Br3F", "space_group": "C2/m", "property": "relaxed structure and formation energy", "method": {"name": "r²SCAN+rVV10", "program": "dft", "known_error": "On crystals of molecules or chains in our tests, it missed measured formation enthalpies by 0.07 eV per atom and volumes by 3% on average. Its competing phases and elements may have used any of our builds. Put on one zero, their energies agreed within 0.13 meV per atom in nine of ten, but about one magnetic run in fifty ended in another state."}, "notes": ["The hull is built from a list of measured and predicted phases of these elements, in the same method. Most of those were relaxed by a learned potential and then loosely by DFT, which in a few left the potential's cell as it was.", "In our tests the cohesive energies of 22 transition metals missed by 0.4 eV per atom on average, and a compound carries its elements' errors in proportion.", "A label such as Cu1 counts that element's sites, in the structure's order.", "The formation energy is relative to fcc Cu, solid Br₂ and F₂ molecules.", "Our list of phases has no other structure of this formula, so none was compared.", "Without a U, r²SCAN+rVV10 can turn an insulating oxide or halide with moments into a metal.", "r²SCAN+rVV10 can give a metal moments that are too large, or that the real one lacks, and can choose the wrong order."], "caution": "Some of these results are doubtful; see the notes after them.", "structure": {"cell": {"a": 18.654, "b": 3.38, "c": 12.143, "beta": 136.42}, "sites": [["Cu", "4i", 0.0959, 0, 0.3168], ["Cu", "4i", 0.3731, 0, 0.1358], ["Br", "4i", 0.1929, 0, 0.8109], ["Br", "4i", 0.3628, 0, 0.7683], ["Br", "4i", 0.419, 0, 0.5584], ["F", "4i", 0.079, 0, 0.8909]], "relaxed_in": "r²SCAN+rVV10", "before_relaxation": {"source": "a calculated one from the Alexandria database", "space_group": "C2/m", "cell": {"a": 18.568, "b": 3.369, "c": 12.86, "beta": 131.51}, "sites": [["Cu", "4i", 0.0891, 0, 0.3241], ["Cu", "4i", 0.3633, 0, 0.1404], ["Br", "4i", 0.22, 0, 0.8361], ["Br", "4i", 0.3631, 0, 0.7522], ["Br", "4i", 0.4299, 0, 0.5614], ["F", "4i", 0.0747, 0, 0.8621]]}}, "values": {"formation_energy_eV_per_atom": -0.7, "energy_above_hull_meV_per_atom": 80, "cohesive_energy_eV_per_atom": 2.97, "band_gap_eV": 0.0, "states_at_fermi_level_per_eV_per_atom": 0.27, "unenhanced_sommerfeld_coefficient_mJ_per_K2_per_mol_of_atoms": 0.64, "density_g_per_cm3": 4.86, "volume_Å3_per_atom": 21.99, "magnetic_order": "antiferromagnetic", "kind_of_order_is_decided_in_this_method": false, "net_moment_μB_per_formula_unit": 0.0, "dimensions_of_bonding": 1, "is_polar": false, "nearest_neighbours_Å": {"Cu–F": 2.04, "Cu–Br": 2.38}, "neighbours": {"Cu1": "1 F at 2.26 Å and 4 Br (2 at 2.38 and 2 at 2.42 Å) [CuFBr₄ square pyramid]", "Cu2": "2 F at 2.04 Å (112° apart) and 4 Br (2 at 2.44, 1 at 2.77 and 1 at 2.82 Å) [CuF₂Br₄ octahedron, uneven bonds, angles 80 to 112°]", "Br1": "3 Cu (2 at 2.44 and 1 at 2.77 Å, the nearest two 88° apart)", "Br2": "2 Cu at 2.38 Å (90° apart)", "Br3": "3 Cu (2 at 2.42 and 1 at 2.82 Å, the nearest two 89° apart)", "F": "3 Cu (2 at 2.04 and 1 at 2.26 Å)"}, "shortest_distances_of_other_pairs_Å": {"Cu–Cu": 3.38}, "lowest_mixture_of_other_formulas": [{"formula": "CuBr2", "space_group": "C2/m", "share_of_atoms": 0.75, "formation_energy_eV_per_atom": -0.422, "structure_is_from": "the Materials Project"}, {"formula": "CuF2", "space_group": "P2_1/c", "share_of_atoms": 0.25, "formation_energy_eV_per_atom": -1.855, "structure_is_from": "the Materials Project"}], "energy_above_that_mixture_meV_per_atom": 80}, "notes_on_the_results": {"notes": ["DFT reaches this structure both by itself and after a learned potential has taken the relaxation's first steps. No distortion of lower symmetry was looked for, except any that an order of spins or orbitals brings, so the crystal may be unstable against one.", "The states at the Fermi level are averaged over about 0.1 eV. Its bands overlap so little that this average may be what gives it most of them, so they and the Sommerfeld coefficient are only rough.", "Through its 4 Br and 1 F, Cu1 shares edges with 4 Cu. Through its 4 Br and 2 F, Cu2 shares edges with 6 Cu.", "The strongest bonds, judged by their lengths, form chains, and the shortest contact between those is Br–Br at 3.56 Å.", "The magnetic order is undecided, since the lowest states are too close to rank with confidence.", "It has no gap, as the valence and conduction bands overlap, by at least 0.03 eV."]}, "run_times": {"relaxation_and_ground_state": ["The learned potential PET-MAD, first guess at the structure, which DFT may not use (12 atoms): 10 s on 4 vCPUs (AMD EPYC).", "r²SCAN+rVV10 single point, 2 runs (12 atoms, 48 k-points, spin-polarised): 26 s each on 4 vCPUs (Intel Xeon).", "r²SCAN+rVV10 single point, 37 runs (light settings): from 3 s (12 atoms, 120 k-points) to 43 s (24 atoms, 80 k-points, spin-polarised) on 16 vCPUs, summing to 12 min.", "r²SCAN+rVV10 relaxation, 8 runs (spin-polarised): from 4 s (12 atoms, 81 k-points, 2 steps) to 3.2 min (24 atoms, 200 k-points, 6 steps) on 16 vCPUs, summing to 7.2 min.", "r²SCAN+rVV10 single point with band energies, 2 runs (24 atoms, 200 k-points, spin-polarised): 30 s (bands at 44 k-points) and 2.5 min (bands at 148 k-points) on 16 vCPUs.", "Together these used 5.9 vCPU-hours."]}}